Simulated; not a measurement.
{"formula": "Sb2O3", "space_group": "Pccn", "property": "point defect", "of": {"defect": "interstitial O"}, "method": {"name": "DD-RSH-CAM supercell at one k-point, with the atoms held where r²SCAN left them after a search in PBEsol, and corrected for its size", "program": "VASP 6.6.1, with our DFT code for the band gap and the permittivities, and pydefect 0.10.1 for the correction", "known_error": "This sort of defect wasn't checked systematically, but donors' levels deeper than 0.1 eV were 0.4 eV from measured ones on average, and anion vacancies' 0.2 eV."}, "notes": ["VASP then ran DD-RSH-CAM on four of the defect's structures and on the perfect cell, with the atoms held. Those are the states that were stable in r²SCAN or might become so, and the hybrid hasn't tested any other charge. The valence-band top is the perfect cell's highest level, moved by r²SCAN's step from its k-point to the true top, and the gap of 3.9 eV is DD-RSH-CAM's by our DFT code. These values leave out spin–orbit coupling, which hardly changes the ground state's gap. DD-RSH-CAM's share of exact exchange falls from 100% at short range to 21% at long range, which is the inverse of the crystal's electronic permittivity, and is half way between at 0.4 Å.", "Only its likeliest places were calculated, so a lower one may have been missed. Only the nearest neighbours are listed, so longer bonds may be left out.", "In our tests on nine oxides of Zn, Cd or main-group metals, DD-RSH-CAM's gap was always wider than the measured one, by 0.7 eV on average. So this gap may be too wide, and levels may lie nearer one edge or both than is given.", "The remaining notes are on the crystal's structure and ground state.", "The gap in r²SCAN is typically 20 to 30% too narrow, by our tests."], "caution": "Some of these results are doubtful; see the notes after them.", "values": {"host_band_gap_eV": 3.85, "stable_charges": [0, -2], "further_charges_may_be_stable": true, "transition_levels": [{"charges": "0/-2", "above_valence_band_eV": 2.16, "below_conduction_band_eV": 1.69}]}, "structure": {"cell": {"a": 5.029, "b": 12.519, "c": 5.438}, "sites": [["Sb", "8e", 0.0465, 0.1274, 0.1786], ["O", "4c", 0.25, 0.25, 0.5247], ["O", "8e", 0.152, 0.0592, 0.8567]], "relaxed_in": "r²SCAN", "starting_structure": "a measured one from the Crystallography Open Database"}, "ground_state": {"method": "r²SCAN", "program": "our DFT code", "energy_above_hull_meV_per_atom": 0, "magnetic_order": "none"}, "notes_on_the_results": {"notes": ["Charges from 0 to −2 were calculated, in a supercell of 80 atoms whose images lie 10.9 Å apart. There, at one mean-value k-point, away from Γ, VASP relaxed eleven defect structures with PBEsol, and then, with r²SCAN, the best at each charge that the defect held. A relaxation stops, often at its first step in the second functional, once it is predicted to gain under 4 meV more in the first or 8 meV in the second, and that gain is counted. One that runs out of steps may have up to 50 meV left. The size correction (after Kumagai and Oba) uses a static permittivity taken as 13 to over 200 by axis. In our DFT code's perturbation theory with r²SCAN a polar vibration is too near zero in frequency to fix the permittivity, and that vibration is taken as real and very soft.", "As the Fermi level rises through the gap, the defect's charge goes from 0 to −2. (0/−2) lies 2.16 eV above the valence-band top and 1.69 eV below the conduction-band bottom. It takes more than one electron at once (negative U), and there the charge −1 lies 0.21 eV higher. No positive state was found to be stable in the gap.", "Counting from the valence-band top, the study from r²SCAN's energies, in HSE06's gap of 3.2 eV, has (0/−2) at 1.58 eV. That puts (0/−2) 1.61 eV below HSE06's conduction-band bottom.", "At a charge of −2, it has 2 Sb at 2.01 to 2.10 Å. At a charge of 0, it has 2 Sb at 1.87 to 2.26 Å.", "At a charge of −2, DD-RSH-CAM leaves a force of 2.0 eV/Å, net of any in the perfect cell, on an atom, so that state might gain up to some tenths of an eV by relaxing.", "No run was made at a positive charge, since the search stops where PBEsol shows no level of the defect's own for more holes, so such a state isn't ruled out.", "Another form of this crystal is 2 meV per atom lower, so this one may be unstable to a distortion that this supercell can't hold.", "The remaining notes are on the crystal's structure and ground state.", "The crystal's relaxation moved far from the starting structure."]}, "run_times": {"this_property": ["Our DFT code, r²SCAN DFPT permittivity and Born charges with their ground state (20 atoms, 48 k-points, further k-points of its own for the field's response): 30 s on 16 vCPUs (AMD EPYC).", "Our DFT code, RPA@r²SCAN dielectric matrix at one q-point with its ground state (20 atoms, 4 k-points, 1,428 empty bands, 150 eV screening cutoff): 57 s on 16 vCPUs (AMD EPYC).", "Our DFT code, DD-RSH-CAM single point (20 atoms, 36 k-points): 2.2 min on 16 vCPUs (AMD EPYC).", "Our DFT code, r²SCAN single point, 2 runs (20 atoms): 8 s (36 k-points) and 15 s (120 k-points) on 4 vCPUs (AMD EPYC).", "Our DFT code, HSE06 single point (20 atoms, 36 k-points): 53 s on 16 vCPUs (AMD EPYC).", "Our DFT code, r²SCAN single point with band energies (20 atoms, 64 k-points, bands at 4 k-points): 12 s on 4 vCPUs (AMD EPYC).", "Our DFT code, r²SCAN DFPT Γ-point phonons, permittivity and Born charges with their ground state (20 atoms, 48 k-points, further k-points of its own for the field's response): 69 s on 16 vCPUs (AMD EPYC).", "Our DFT code, r²SCAN DFPT Γ-point phonons with their ground state (20 atoms, 160 k-points): 1.7 min on 16 vCPUs (AMD EPYC).", "pydefect, finite-size charge corrections, 16 runs: 3 to 19 s each on 4 vCPUs, summing to 88 s.", "Its runs, timed or not, include those on the perfect crystal, and the semilocal search for the defect's structures."]}}